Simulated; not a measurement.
{"formula": "Pb2B2O5", "space_group": "P1", "property": "point defect", "of": {"defect": "B vacancy", "site": ["B", "1a", 0.4906, 0.8596, 0.3942]}, "method": {"name": "HSE06 supercell at one k-point, with the atoms held where r²SCAN left them after a search in PBEsol, and corrected for its size", "program": "VASP 6.6.1, with our DFT code for the band gap and the permittivities, and pydefect 0.10.1 for the correction"}, "notes": ["At a charge of −1 or above, the vacancy's holes can bond the anions around it in many ways. So further starting structures brought those anions together, or moved one towards the empty site. The most promising new structures, if any, were also relaxed in r²SCAN, and count where it finds them clearly lower. A still lower one isn't ruled out.", "Only the nearest neighbours are listed, so longer bonds may be left out.", "The remaining notes are on the crystal's structure and ground state.", "The gap in r²SCAN is typically 20 to 30% too narrow, by our tests.", "With spin–orbit coupling a gap in r²SCAN is usually too narrow, so it needn't be nearer the real one than the gap without."], "caution": "Some of these results are doubtful; see the notes after them.", "values": {"host_band_gap_eV": 3.76, "stable_charges": [2, 1, -1, -3], "transition_levels": [{"charges": "+2/+1", "above_valence_band_eV": 0.5, "below_conduction_band_eV": 3.26}, {"charges": "+1/-1", "above_valence_band_eV": 1.51, "below_conduction_band_eV": 2.25}, {"charges": "-1/-3", "above_valence_band_eV": 1.7, "below_conduction_band_eV": 2.07}]}, "structure": {"cell": {"a": 6.999, "b": 7.243, "c": 7.843, "alpha": 76.39, "beta": 76.63, "gamma": 73.66}, "sites": [["Pb", "1a", 0, 0, 0], ["Pb", "1a", 0.0168, 0.0841, 0.4871], ["Pb", "1a", 0.1926, 0.5564, 0.328], ["Pb", "1a", 0.566, 0.9541, 0.8559], ["Pb", "1a", 0.6642, 0.4707, 0.6621], ["Pb", "1a", 0.7514, 0.4872, 0.1711], ["B", "1a", 0.0431, 0.6396, 0.7983], ["B", "1a", 0.1895, 0.3099, 0.6991], ["B", "1a", 0.2023, 0.3453, 0.0069], ["B", "1a", 0.4906, 0.8596, 0.3942], ["B", "1a", 0.5234, 0.1634, 0.1583], ["B", "1a", 0.53, 0.1572, 0.4825], ["O", "1a", 0.0334, 0.2586, 0.0983], ["O", "1a", 0.0455, 0.1889, 0.7305], ["O", "1a", 0.0782, 0.5215, 0.6735], ["O", "1a", 0.117, 0.562, 0.9557], ["O", "1a", 0.305, 0.266, 0.8427], ["O", "1a", 0.3255, 0.2877, 0.5236], ["O", "1a", 0.3445, 0.3235, 0.1262], ["O", "1a", 0.4699, 0.9702, 0.2272], ["O", "1a", 0.4866, 0.6675, 0.4335], ["O", "1a", 0.5153, 0.9504, 0.5223], ["O", "1a", 0.614, 0.2102, 0.2933], ["O", "1a", 0.6627, 0.1712, 0.5965], ["O", "1a", 0.6709, 0.1463, 0.9938], ["O", "1a", 0.9023, 0.4318, 0.407], ["O", "1a", 0.9314, 0.8271, 0.7695]], "relaxed_in": "r²SCAN", "starting_structure": "a calculated one from the Materials Project"}, "ground_state": {"method": "r²SCAN", "program": "our DFT code", "energy_above_hull_meV_per_atom": 0, "magnetic_order": "none"}, "notes_on_the_results": {"notes": ["Charges from +3 to −3 were calculated, in a supercell of 108 atoms whose images lie 11.7 Å apart. There, at one mean-value k-point, away from Γ, VASP relaxed 49 defect structures with PBEsol, and then, with r²SCAN, the best at each charge that the defect held. A relaxation stops, often at its first step in the second functional, once it is predicted to gain under 4 meV more in the first or 8 meV in the second, and that gain is counted. One that runs out of steps may have up to 50 meV left. The size correction (after Kumagai and Oba) uses a static permittivity of 10.8 to 16.0 by axis. Of three sites it is on the one that is lowest at a charge of −3, by 0.98 and 1.39 eV in PBEsol. Its other charges were started only there, and on another site its levels may differ. Of the six sites that B has, only three were calculated.", "VASP then ran HSE06 on seven of the defect's structures and on the perfect cell, with the atoms held. Those are the states that were stable in r²SCAN or might become so, and the hybrid hasn't tested any other charge. The valence-band top is the perfect cell's highest level, moved by r²SCAN's step from its k-point to the true top, and the gap of 3.8 eV is HSE06's by our DFT code. These values leave out spin–orbit coupling, which narrows the ground state's gap by 0.14 eV.", "As the Fermi level rises through the gap, the defect's charge goes from +2 to +1, then −1, then −3. (+2/+1) lies 0.50 eV above the valence-band top and 3.26 eV below the conduction-band bottom. (+1/−1) lies 1.51 eV above the valence-band top and 2.25 eV below the conduction-band bottom. It takes more than one electron at once (negative U), and there the charge 0 lies 0.32 eV higher. (−1/−3) lies 1.70 eV above the valence-band top and 2.07 eV below the conduction-band bottom. It takes more than one electron at once (negative U), and there the charge −2 lies 0.59 eV higher.", "Counting from the valence-band top, the study from r²SCAN's energies, in the same gap, has (+2/+1) at 0.57 eV; (+1/−1) at 1.46 eV; (−1/−3) at 1.61 eV.", "At a charge of −3, one Pb atom nearby moves 1.7 Å towards the site, and then has 3 O at 2.21 to 2.36 Å. At a charge of −1, its 3 nearest O (at first 1.36 to 1.39 Å away) move by up to 0.6 Å outwards and 0.1 Å inwards, and two O have formed a bond of 1.48 Å. At a charge of +1, one O atom nearby moves 1.6 Å, into the empty site, and then has 2 O at 1.45 Å. At a charge of +2, with one unpaired electron and 87% of the atoms' spin on two O, one O atom nearby moves 1.4 Å, into the empty site, and then has 2 O at 1.30 to 1.46 Å.", "At a charge of +2, HSE06 leaves a force of 1.0 eV/Å, net of any in the perfect cell, on an atom, so that state might gain up to some tenths of an eV by relaxing.", "In the study in r²SCAN, the last hole at a charge of +2 is bound hardly more deeply, if at all, than one that traps itself in the perfect crystal, which gains 0.64 eV with its self-interaction avoided. So it may belong or pass to the host, and that charge may not be stable. In such a compound of Pb, HSE06's gap may be too wide as well as too narrow, and the levels' depths err with it."], "on_the_method": {"known_error": "This sort of defect wasn't checked systematically, but donors' levels deeper than 0.1 eV were 0.3 eV from measured ones on average, and anion vacancies' 0.5 eV."}}, "run_times": {"this_property": ["Our DFT code, r²SCAN single point (27 atoms, 36 k-points): 12 s on 16 vCPUs (AMD EPYC).", "Our DFT code, HSE06 single point with band energies (27 atoms, 18 k-points, bands at 4 k-points): 3.3 min on 16 vCPUs (AMD EPYC).", "Our DFT code, r²SCAN single point with band energies (27 atoms, 60 k-points, bands at 4 k-points): 17 s on 16 vCPUs (AMD EPYC).", "Our DFT code, r²SCAN DFPT Γ-point phonons, permittivity and Born charges with their ground state (27 atoms, 36 k-points, further k-points of its own for the field's response): 1.8 min on 16 vCPUs (AMD EPYC).", "pydefect, finite-size charge corrections, 73 runs: 2 to 9 s each on 4 vCPUs, summing to 3.3 min.", "Its runs, timed or not, include those on the perfect crystal, and the semilocal search for the defect's structures."]}}